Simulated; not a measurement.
{"formula": "YMg5Ir2", "space_group": "Immm", "property": "Bader charges", "method": {"name": "r²SCAN, with Bader's analysis of the density", "program": "our DFT code", "known_error": "In our tests on over 100 crystals, our DFT code's and VASP's mean charges of an element differed by 0.01 e in the median, and by about 0.3 e at most, in perchlorates, where our DFT code's match a calculation with all the electrons."}, "notes": ["Sites are numbered by element in the order of the structure's list, and are given only where an element's atoms differ by 0.05 e or more.", "A Bader charge is not an oxidation state: in a salt it's usually smaller, and in an alloy it also counts how the atoms share the space.", "Our own script averages the atoms' charges, and gives any maximum of the density on a bond between two like atoms of a non-metal or metalloid to those atoms.", "Electrons between the atoms, as in an electride, count as an atom's unless the density has a maximum there.", "The values leave out spin–orbit coupling."], "structure": {"cell": {"a": 4.185, "b": 8.215, "c": 9.491}, "sites": [["Y", "2a", 0, 0, 0], ["Mg", "2d", 0.5, 0, 0.5], ["Mg", "8l", 0, 0.1805, 0.3291], ["Ir", "4j", 0.5, 0, 0.2247]], "relaxed_in": "r²SCAN", "starting_structure": "a calculated one from the Alexandria database"}, "values": {"mean_charges_e": {"Y": 1.72, "Mg": 1.36, "Ir": -4.25}, "charges_of_unlike_sites_e": {"Mg1": 1.28, "Mg2": 1.38}, "mean_basin_volumes_Å3": {"Y": 17.7, "Mg": 8.5, "Ir": 51.5}}, "ground_state": {"method": "r²SCAN", "program": "our DFT code", "energy_above_hull_meV_per_atom": 68, "magnetic_order": "none"}, "run_times": {"this_property": ["Our DFT code, r²SCAN single point with Bader charges (8 atoms, 576 k-points): 20 s on 4 vCPUs (AMD EPYC)."]}}